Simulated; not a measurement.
{"formula": "MnBr2", "space_group": "P-3m1", "property": "relaxed structure and ground state", "method": {"name": "PBEsol", "program": "VASP 6.6.1", "in_general": "The crystal is relaxed with density functional theory in VASP, a plane-wave PAW code, using PBEsol, a GGA functional, with spin. DFT starts from a learned potential's guess (PET-MAD or PET-OMat) where that lies near the starting structure, and from the starting structure too where the guess goes far. A few collinear magnetic orders are tried wherever a moment survives, and the relaxation keeps the starting symmetry unless such an order lowers it. All this is at 0 K, for perfectly ordered crystals, without zero-point energy, spin–orbit coupling, a Hubbard U or long-range dispersion forces. VASP gives the energies, forces and stresses, and our own optimiser moves the atoms and the cell, with the stress corrected for the finite cutoff."}, "caution": "Some of these results are doubtful; see the notes after them.", "structure": {"cell": {"a": 3.784, "c": 6.509}, "sites": [["Mn", "1a", 0, 0, 0], ["Br", "2d", "1/3", "2/3", 0.2305]], "relaxed_in": "PBEsol", "starting_structure": "a calculated one from the Materials Project", "before_relaxation": {"space_group": "P-3m1", "cell": {"a": 3.871, "c": 6.483}, "sites": [["Mn", "1a", 0, 0, 0], ["Br", "2d", "1/3", "2/3", 0.2321]]}}, "values": {"volume_Å3_per_atom": 26.91, "density_g_per_cm3": 4.42, "formation_energy_eV_per_atom": -0.68, "band_gap_eV": 1.78, "least_direct_gap_eV": 1.82, "magnetic_order": "antiferromagnetic", "net_spin_moment_μB_per_formula_unit": 0.0, "largest_atomic_spin_moment_μB": 4.33}, "notes_on_the_results": {"notes": ["Relaxed MnBr₂: space group P-3m1, 3 atoms in the primitive cell, 26.91 Å³ per atom, 4.42 g/cm³", "Neighbours: Mn has 6 Br at 2.65 Å [MnBr₆ octahedron]. Br has 3 Mn at 2.65 Å. The shortest Mn–Mn distance is 3.78 Å.", "The strongest bonds, judged by their lengths, form layers, and the shortest contact between those is Br–Br at 4.13 Å.", "DFT ends in this structure both from the starting structure and from a learned potential's guess.", "Formation energy: −0.680 eV per atom, from α-Mn (space group I-43m, taken as ferrimagnetic, unlike the real metal) and solid Br₂ (space group Cmce).", "Magnetism: antiferromagnetic, with no net moment. Spins are opposed in 2/3 of the Mn–Mn pairs at 3.78 Å. The spins form (110) layers 1.9 Å apart, two up and two down. The moments within atomic spheres, whose radii are about 0.4 of each atom's shortest bond and so grow with it, are Mn ±4.33, Br ±0.03 μB.", "This is the lowest state found from six collinear starts. On the structure relaxed from parallel spins, rougher runs with fewer k-points give the states these energies in meV per Mn, by the share of Mn–Mn pairs that are opposed: this order (2/3 at 3.80 Å, none at 6.52 Å and 1/3 at 6.59 Å), −23; 2/3 at 3.80 Å, all at 6.52 Å and 1/3 at 6.59 Å, −23; 2/3 at 3.80 Å, none at 6.52 Å and 2/3 at 6.59 Å, −21; 2/3 at 3.80 Å, all at 6.52 Å and 2/3 at 6.59 Å, −21; parallel, 0. With each relaxed and with the full k-points, this state lies 25 meV per Mn below parallel spins. The list leaves out further states, from −2.3 up.", "By our own fit to the orders' energies, the Mn–Mn pairs at 3.80 Å favour opposed spins, yet this order has 1/3 of them parallel. So a non-collinear order, which this search leaves out, is likely to be lower.", "This order strains the crystal by up to 0.2% and shifts atoms by up to 0.03 Å, which is averaged out in the structure above. Before that averaging, Mn has 6 Br (2 at 2.64, 2 at 2.65 and 2 at 2.67 Å).", "Band gap (PBEsol): 1.78 eV, indirect. The least direct gap is 1.82 eV. That is in the zone of the magnetic cell, which is 4 times as large as the crystal's primitive cell and folds its bands."]}, "run_times": {"this_calculation": ["VASP, PBEsol single point, 11 runs (spin-polarised, light settings): from 10 s (3 atoms, 75 k-points) to 88 s (12 atoms, 48 k-points) on 16 vCPUs, summing to 5.3 min.", "The learned potential PET-OMat, finite-difference Hessian to precondition DFT's relaxation, 8 runs: from 8 s (3 atoms) to 11 s (6 atoms) on 4 vCPUs (Intel Xeon), summing to 78 s.", "VASP, PBEsol relaxation, 8 runs (spin-polarised): from 40 s (3 atoms, 75 k-points, 3 steps) to 8.5 min (12 atoms, 72 k-points, 3 steps) on 16 vCPUs (AMD EPYC), summing to 22 min.", "VASP, PBEsol single point with band energies (12 atoms, 72 k-points, bands at 152 k-points, spin-polarised): 11 min on 16 vCPUs (AMD EPYC).", "Together these used 10 vCPU-hours."]}}